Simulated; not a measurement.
{"formula": "Tl2YInBr6", "space_group": "R3", "property": "refractive index and optical absorption", "method": {"name": "r²SCAN+rVV10 by independent particles, moved to HSE06's gap, without excitons, local fields, phonons or spin–orbit coupling", "program": "dft", "known_error": "In our tests on 54 crystals with direct gaps over 1.2 eV, it missed the refractive index measured below the gap by 3% on average, while Abbe numbers were about a quarter too high, and absorption near the edge was often only half the measured."}, "notes": ["If p, d or f levels of Tl form a band edge, spin–orbit coupling mixes them, which can brighten a weak or forbidden transition, though not one that parity forbids, and can shrink the spread between polarisations.", "The onsets share the error of HSE06's gap. In our tests on ten halides of Tl or Pb, HSE06 without spin–orbit coupling missed the measured gap by 0.3 eV on average, either way.", "In our tests on five halides of Tl or Pb, HSE06's gap with the coupling was 0.4 to 1.0 eV narrower than the measured one.", "Coordinates of k are in the reciprocal axes of the conventional cell.", "The remaining notes are on the crystal's structure and ground state.", "The gap of a halide in r²SCAN+rVV10 is typically 25 to 35% too narrow, by our tests.", "With spin–orbit coupling a gap in r²SCAN+rVV10 is usually too narrow, so it needn't be nearer the real one than the gap without."], "caution": "Some of these results are doubtful; see the notes after them.", "structure": {"cell": {"a": 8.26, "c": 17.996}, "sites": [["Tl", "3a", 0, 0, 0], ["Tl", "3a", 0, 0, 0.4738], ["Y", "3a", 0, 0, 0.7107], ["In", "3a", 0, 0, 0.229], ["Br", "9b", 0.021, 0.4104, 0.4575], ["Br", "9b", 0.0734, 0.6777, 0.2807]], "relaxed_in": "r²SCAN+rVV10", "starting_structure": "a calculated one from the Alexandria database"}, "values": {"refractive_index_at_long_wavelengths": 2.06, "electronic_permittivity": 4.25, "refractive_index_at_589_nm": 2.15, "refractive_index_at_589_nm_by_polarisation": {"across c": 2.18, "along c": 2.11}, "birefringence_at_long_wavelengths": 0.063, "birefringence_at_589_nm": 0.066, "abbe_number": 15, "onset_of_direct_absorption_at_1_per_μm_eV": 3.55, "onset_above_band_gap_eV": 0.18, "onset_of_direct_absorption_at_10_per_μm_eV": 3.77, "direct_absorption_at_589_nm_per_μm": 0, "efficiency_of_an_ideal_solar_cell_0.5_μm_thick_by_direct_absorption_percent": 1.2}, "ground_state": {"method": "r²SCAN+rVV10", "program": "dft", "energy_above_hull_meV_per_atom": 63, "magnetic_order": "none"}, "notes_on_the_results": {"notes": ["Every transition is moved up by 0.52 eV, which makes the least direct gap 3.40 eV, as in HSE06. The band gap in HSE06 is 3.37 eV, and without phonons nothing is absorbed between the two.", "The transition across r²SCAN+rVV10's least direct gap, at the zone-boundary point k = (0, 0, 1.5), is weak: its Kane energy 2|p|²/m is 0.20 eV, as a mean over polarisations (0.00 across c and 0.59 along c). The first transition at that point whose mean Kane energy is 1 eV or more lies 0.59 eV higher.", "Some polarisation reaches 1 per μm at 3.44 eV, and at 3.71 eV all of them do, a spread of 0.27 eV. By axis, it is first reached at 3.71 eV across c and 3.44 eV along c.", "Up to 10 eV, the mean ε₂, smoothed by 0.1 eV, has peaks of 2.5 at 4.3 eV and 7.5 at 5.8 eV.", "Spin–orbit coupling, which is left out, narrows the least direct gap by 0.14 eV, and may move the onsets by as much.", "The remaining notes are on the crystal's structure and ground state.", "The crystal's relaxation moved far from the starting structure."]}, "run_times": {"this_property": ["HSE06 single point with band energies (10 atoms, 3×3×3 k-mesh, bands at 5 k-points): 40 s on 16 vCPUs (Intel Xeon).", "r²SCAN+rVV10 single point with independent-particle optics (10 atoms, 4×4×4 k-mesh, 112 bands, k·p interpolation between the k-points): 85 s on 4 vCPUs (Intel Xeon).", "r²SCAN+rVV10 single point with independent-particle optics (10 atoms, 4×4×4 k-mesh, 1 k-point for the optics, 30 empty bands): 40 s on 4 vCPUs (Intel Xeon).", "Together these used 19 vCPU-minutes."]}}